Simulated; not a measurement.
{"formula": "Co3Ni", "space_group": "Pmmn", "property": "orbital make-up of the electronic states", "method": {"name": "r²SCAN, with Löwdin's projections of the states", "program": "our DFT code", "known_error": "In our tests on 61 crystals, our DFT code and VASP agreed within 0.05 eV on a centre and 1 point on a share nine times in ten, but another choice of orbitals often changes a share by 10 to 60% of itself, and typically moves a centre by 0.1 eV, or by 0.3 for an early metal's d and 0.7 for a metal's p."}, "notes": ["Our DFT code projects the states on free atoms' orbitals, made orthogonal by Löwdin's method, and our own script averages over energy, so counts and shares are approximate.", "A shell's centre is the mean energy of the middle 80% of its filled states, over all its element's atoms, and its marks are the means around their 10% and 90% points. Its count includes its share of the bonds, so a formally empty shell has one too.", "Energies are from the Fermi level, and states are counted down to −12 eV. A shell may have gaps between its marks, so its centre is a mean and needn't be a level. Weight in a distant band can pull a mark far out, and the centre too.", "Densities of states are of both spins, and are converged to about 5%, except beside narrow peaks and in dips. Those at the Fermi level are averaged over about 0.1 eV, so beside a steep edge they take in its tail.", "The rest of the states lies in shells that aren't named, such as most elements' outer s, or in no orbital, as between the atoms. Most metals' empty p shells aren't projected on, so their neighbours' counts and shares take in part of that weight.", "The remaining notes are on the crystal's structure and ground state.", "r²SCAN puts the magnetic metals Cr, Fe and Co too low in energy beside many of their compounds, so one that has been made can seem unstable, most of all where that element is among its competing phases.", "r²SCAN can give a metal moments that are too large, or that the real one lacks, and can choose the wrong order."], "caution": "The crystal's structure or ground state is in some doubt; see the notes after the results.", "values": {"filled_shells": {"Co 3d": {"electrons_per_atom": 7.8, "centre_eV": -2.77, "lower_mark_eV": -4.9, "upper_mark_eV": -0.9}, "Ni 3d": {"electrons_per_atom": 8.8, "centre_eV": -2.31, "lower_mark_eV": -4.4, "upper_mark_eV": -0.9}}, "states_at_the_fermi_level_per_eV_per_atom": 0.54, "mean_states_per_eV_per_atom_in_ranges_from_the_fermi_level": {"−1.5 to 0 eV": 1.51, "−0.3 to 0 eV": 0.79, "0 to 0.3 eV": 0.49, "0 to 1.5 eV": 1.08}, "shares_at_the_fermi_level_percent": {"Co 3d": 64, "Ni 3d": 20, "the rest": 17}, "states_at_the_fermi_level_per_eV_per_atom_of_its_element": {"Co 3d": 0.46, "Ni 3d": 0.43}}, "structure": {"origin_choice": 2, "cell": {"a": 3.999, "b": 4.961, "c": 4.271}, "sites": [["Co", "2a", 0.25, 0.25, 0.17], ["Co", "4e", 0.25, 0.502, 0.6671], ["Ni", "2b", 0.25, 0.75, 0.1691]], "relaxed_in": "r²SCAN", "starting_structure": "a calculated one from the Alexandria database"}, "ground_state": {"method": "r²SCAN", "program": "our DFT code", "energy_above_hull_meV_per_atom": 6, "magnetic_order": "ferromagnetic"}, "notes_on_the_results": {"notes": ["Within 1.5 eV of the Fermi level the density of states, per eV and atom and averaged over about 0.1 eV, is highest (3.33) at −1.40 eV. It stays above half of that from −1.88 to −1.18 eV, which reaches beyond those 1.5 eV. Within 1.5 eV of the Fermi level it is lowest (0.47) at the upper end of that range.", "The remaining notes are on the crystal's structure and ground state.", "The crystal lies 6 meV per atom above another structure of this formula, one from the Materials Project in space group P6_3/mmc."]}, "run_times": {"this_property": ["Our DFT code, r²SCAN single point with density of states (8 atoms, 504 k-points, 3,315-point k-mesh for the density of states, spin-polarised): 47 s on 16 vCPUs (AMD EPYC)."]}}